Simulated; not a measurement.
{"material": "Ti on O-terminated diamond(111)", "family": "contacts to diamond", "design": {"semiconductor": "diamond", "face": "(111)", "contact": "Ti", "termination": "O"}, "name": "Ti on O-terminated diamond(111)", "semiconductor": "diamond", "semiconductor_face": "(111)", "contact": "Ti", "contact_structure": "hcp", "contact_space_group": "P6_3/mmc", "spin": "none, so any magnetic order is left out", "terminating_element": "O", "segregated_element": null, "method": "Periodic cells of alternating semiconductor and contact, each with two interfaces and its own orientation of the contact, which takes the strain. The learned potential PET-MAD chose each cell's endings and arrangement. Our DFT code then relaxed all but the semiconductor's middle in r²SCAN (PAW, 480 eV). A barrier joins r²SCAN's Fermi level to the bulk's HSE06 band edges through the electrostatic potential in that middle, with spin–orbit coupling in the valence edge. It and the interface energy are means of the cell's two interfaces. The interface energy is against the bulk semiconductor and the strained contact, whose strain energy is the learned potential's, at the chemical potentials given, which are in the middle of any range that is left free, and against the pure element for any added atoms. That with no reservoir has each cell at the potentials that favour it least, of those that the two crystals allow. A relaxation has settled once its forces are under 0.12 eV/Å and the next step promises under 0.03 eV, or once they are under 0.35 eV/Å and two steps have gained under 0.03 eV.", "check_against_measurements": {"summary": "This method failed its comparison with measurements on such contacts. Against published hole barriers of 38 contacts on bare or terminated diamond, it was 0.62 eV off (root mean square), and 0.31 eV too high on average. The difference between two contacts or terminations was 0.66 eV off, which ties with the 0.67 eV of predicting none. Compounds and interface energies are unchecked. That comparison came before terminated faces were made to keep their order, and a rerun of most of those cases was no better. The calculated gap is 5.30 eV, against a measured 5.47 (as quoted by Baumann and Nemanich, Journal of Applied Physics 83, 2072, 1998). So these values are this method's, and aren't known to be a real contact's.", "properties": {}}, "notes": ["with one cell, the barrier is that of the arrangement found, and another search could give a different one", "the interface energy includes the added atoms' binding, against their own gas or crystal, so it can be negative", "every interface is clean and at 0 K; the search lets the outer 3 to 4 Å of each crystal mix, which for a reactive metal can take up most or all of the contact, as that may be only 11 Å thick", "the search is short and can miss the lowest arrangement, and the barriers have no image lowering or band bending", "the k-mesh is shifted to leave out the zone's centre, so states at a band's very edge aren't sampled; a negative barrier means that the Fermi level lies in the band, and its size is rough", "VASP supplied the band edges' small steps from the k-mesh to the true extrema, and the spin–orbit shift", "each face has one terminating atom for each of its outer atoms, and the search favoured arrangements that keep that layer on it under the contact"], "electron_barrier_eV": 3.65, "hole_barrier_eV": 1.65, "hse06_band_gap_eV": 5.3, "interface_energy_J_per_m2": -5.97, "interface_energy_with_no_reservoir_J_per_m2": -5.97, "values_are": "means over the cells", "cells_without_a_result": 0, "barrier_standard_error_eV": 0.52, "barrier_standard_error_is": "from the 0.52 eV by which such a contact's cells usually scatter", "chemical_potentials_against_the_elements_eV": {"C": 0.0, "Ti": 0.0}, "cells": [{"contact_face": "(0001)", "contact_strains_percent": [-0.9, -0.9], "area_angstrom2": 22.0, "formula": "C72O8Ti18", "electron_barrier_eV": 3.65, "hole_barrier_eV": 1.65, "interface_energy_J_per_m2": -5.97, "k_mesh": [6, 6, 1], "largest_force_eV_per_angstrom": 0.339, "relaxation_settled": true, "thickest_mixed_layer_angstrom": 0.0, "contact_atoms": 18, "contact_atoms_over_3.6_angstrom_from_the_semiconductors": 12, "structure_from_the_learned_potential": {"lattice_angstrom": [[5.035, 0.0, 0.0], [-2.518, 4.361, 0.0], [0.147, -2.001, 34.873]], "species": ["Ti", "Ti", "Ti", "Ti", "Ti", "Ti", "O", "O", "O", "O", "C", "C", "C", "C", "C", "C", "C", "C", "C", "C", "C", "C", "C", "C", "C", "C", "C", "C", "C", "C", "C", "C", "C", "C", "C", "C", "C", "C", "C", "C", "C", "C", "C", "C", "C", "C", "C", "C", "C", "C", "C", "C", "C", "C", "C", "C", "C", "C", "C", "C", "C", "C", "C", "C", "C", "C", "C", "C", "C", "C", "C", "C", "C", "C", "C", "C", "C", "C", "C", "C", "C", "C", "O", "O", "O", "O", "Ti", "Ti", "Ti", "Ti", "Ti", "Ti", "Ti", "Ti", "Ti", "Ti", "Ti", "Ti"], "cartesian_positions_angstrom": [[2.288, 3.598, -14.918], [-0.329, 2.115, -14.88], [2.264, 0.582, -14.801], [1.341, 2.162, -12.664], [4.035, 0.59, -12.555], [-1.15, 3.557, -12.498], [1.019, 0.777, -11.304], [2.392, 3.05, -11.253], [-0.027, 2.963, -11.13], [3.434, 0.92, -10.815], [0.631, 1.073, -9.972], [1.914, 3.271, -9.953], [0.527, 2.611, -9.92], [4.245, 0.457, -9.84], [1.245, 0.742, -8.533], [2.5, 2.922, -8.525], [0.036, 2.893, -8.452], [3.822, 0.703, -8.402], [-1.254, 3.637, -8.061], [2.525, 1.456, -8.052], [1.269, 3.628, -7.865], [0.014, 1.454, -7.868], [2.519, 1.461, -6.446], [-1.254, 3.642, -6.449], [1.268, 3.629, -6.376], [0.012, 1.456, -6.379], [2.517, 0.007, -5.915], [3.774, 2.191, -5.915], [2.532, 4.358, -5.889], [1.272, 2.178, -5.884], [-0.003, 4.362, -4.372], [3.774, 2.18, -4.363], [-2.507, 4.36, -4.352], [1.269, 2.178, -4.354], [1.268, 0.729, -3.84], [0.002, 2.906, -3.856], [3.775, 0.723, -3.854], [2.523, 2.909, -3.837], [1.259, 0.727, -2.313], [0.0, 2.907, -2.313], [3.777, 0.727, -2.313], [2.518, 2.907, -2.313], [2.518, 1.454, -1.799], [1.259, 3.634, -1.799], [0.0, 1.454, -1.799], [-1.259, 3.634, -1.799], [2.518, 1.454, -0.257], [1.259, 3.634, -0.257], [0.0, 1.454, -0.257], [-1.259, 3.634, -0.257], [-1.259, 2.18, 0.257], [-2.518, 4.361, 0.257], [1.259, 2.18, 0.257], [0.0, 4.361, 0.257], [-1.259, 2.18, 1.799], [-2.518, 4.361, 1.799], [1.259, 2.18, 1.799], [0.0, 4.361, 1.799], [0.0, 2.907, 2.313], [1.259, 0.727, 2.313], [2.518, 2.907, 2.313], [3.777, 0.727, 2.313], [-0.003, 2.904, 3.835], [1.262, 0.714, 3.874], [2.52, 2.892, 3.86], [3.771, 0.724, 3.838], [1.255, 3.629, 4.326], [-0.006, 1.453, 4.333], [-1.26, 3.62, 4.397], [2.518, 1.445, 4.403], [1.26, 3.62, 5.82], [0.006, 1.453, 5.827], [-1.248, 3.623, 6.014], [2.534, 1.436, 6.026], [5.0, 0.014, 6.362], [1.242, 2.189, 6.413], [0.033, 4.33, 6.475], [-1.226, 2.16, 6.49], [4.571, 0.257, 7.787], [0.748, 2.482, 7.868], [0.617, 4.016, 7.9], [-0.634, 1.796, 7.923], [-2.177, 4.156, 8.765], [1.326, 2.171, 9.079], [0.188, 4.318, 9.201], [-1.077, 1.984, 9.261], [2.412, 1.508, 10.444], [4.805, 0.165, 10.503], [-0.039, 2.973, 10.626], [3.119, 2.996, 12.746], [0.758, 1.487, 12.827], [3.247, 0.192, 12.865], [4.934, 0.11, 15.27], [2.398, 1.573, 15.267], [-0.128, 3.028, 15.188], [4.098, 1.588, 17.597], [1.525, 3.024, 17.6], [1.569, 0.081, 17.635]]}, "structure_relaxed_in_r2scan": {"lattice_angstrom": [[5.035, 0.0, 0.0], [-2.518, 4.361, 0.0], [0.101, -1.983, 34.765]], "species": ["Ti", "Ti", "Ti", "Ti", "Ti", "Ti", "O", "O", "O", "O", "C", "C", "C", "C", "C", "C", "C", "C", "C", "C", "C", "C", "C", "C", "C", "C", "C", "C", "C", "C", "C", "C", "C", "C", "C", "C", "C", "C", "C", "C", "C", "C", "C", "C", "C", "C", "C", "C", "C", "C", "C", "C", "C", "C", "C", "C", "C", "C", "C", "C", "C", "C", "C", "C", "C", "C", "C", "C", "C", "C", "C", "C", "C", "C", "C", "C", "C", "C", "C", "C", "C", "C", "O", "O", "O", "O", "Ti", "Ti", "Ti", "Ti", "Ti", "Ti", "Ti", "Ti", "Ti", "Ti", "Ti", "Ti"], "cartesian_positions_angstrom": [[2.302, 3.55, -14.888], [-0.332, 2.072, -14.853], [2.268, 0.532, -14.816], [1.391, 2.09, -12.69], [4.028, 0.531, -12.592], [-1.14, 3.519, -12.496], [1.012, 0.773, -11.294], [2.367, 3.06, -11.265], [-0.046, 2.973, -11.112], [3.475, 0.914, -10.843], [0.628, 1.07, -9.979], [1.918, 3.268, -9.964], [0.526, 2.612, -9.93], [4.253, 0.449, -9.852], [1.229, 0.743, -8.548], [2.495, 2.92, -8.54], [0.022, 2.894, -8.466], [3.812, 0.709, -8.419], [-1.267, 3.642, -8.069], [2.511, 1.453, -8.063], [1.26, 3.629, -7.888], [0.003, 1.458, -7.882], [2.512, 1.46, -6.453], [-1.263, 3.638, -6.455], [1.259, 3.627, -6.397], [0.006, 1.462, -6.389], [2.514, 0.005, -5.927], [3.77, 2.186, -5.921], [2.518, 4.362, -5.906], [1.265, 2.18, -5.891], [-0.008, 4.363, -4.377], [3.773, 2.184, -4.37], [-2.51, 4.36, -4.369], [1.265, 2.179, -4.359], [1.26, 0.728, -3.848], [0.0, 2.909, -3.858], [3.776, 0.725, -3.863], [2.52, 2.91, -3.849], [1.259, 0.727, -2.313], [0.0, 2.907, -2.313], [3.777, 0.727, -2.313], [2.518, 2.907, -2.313], [2.518, 1.454, -1.799], [1.259, 3.634, -1.799], [0.0, 1.454, -1.799], [-1.259, 3.634, -1.799], [2.518, 1.454, -0.257], [1.259, 3.634, -0.257], [0.0, 1.454, -0.257], [-1.259, 3.634, -0.257], [-1.259, 2.18, 0.257], [-2.518, 4.361, 0.257], [1.259, 2.18, 0.257], [0.0, 4.361, 0.257], [-1.259, 2.18, 1.799], [-2.518, 4.361, 1.799], [1.259, 2.18, 1.799], [0.0, 4.361, 1.799], [0.0, 2.907, 2.313], [1.259, 0.727, 2.313], [2.518, 2.907, 2.313], [3.777, 0.727, 2.313], [-0.005, 2.91, 3.84], [1.265, 0.727, 3.87], [2.521, 2.904, 3.87], [3.776, 0.728, 3.845], [1.251, 3.632, 4.338], [-0.002, 1.461, 4.336], [-1.253, 3.633, 4.398], [2.526, 1.45, 4.404], [1.259, 3.63, 5.826], [0.004, 1.455, 5.826], [-1.25, 3.626, 6.012], [2.523, 1.452, 6.023], [5.006, 0.017, 6.359], [1.231, 2.196, 6.405], [0.031, 4.345, 6.488], [-1.229, 2.16, 6.492], [4.578, 0.265, 7.793], [0.755, 2.476, 7.866], [0.635, 4.009, 7.917], [-0.63, 1.797, 7.928], [-2.162, 4.173, 8.764], [1.412, 2.134, 8.994], [0.266, 4.268, 9.247], [-1.04, 1.965, 9.27], [2.354, 1.5, 10.412], [4.721, 0.125, 10.492], [-0.167, 2.984, 10.713], [2.968, 2.957, 12.774], [0.773, 1.344, 12.806], [3.263, 0.239, 12.841], [4.885, 0.08, 15.253], [2.34, 1.533, 15.29], [-0.176, 2.988, 14.995], [4.092, 1.58, 17.472], [1.425, 3.007, 17.473], [1.528, -0.017, 17.5]]}}], "run_times": ["structure search with the learned potential PET-MAD (98 atoms): 804 s on 16 vCPUs (AMD EPYC).", "r²SCAN relaxation in our DFT code (98 atoms): 223 s on 16 vCPUs (AMD EPYC).", "r²SCAN single point in our DFT code (98 atoms): 355 s on 16 vCPUs (AMD EPYC)."]}